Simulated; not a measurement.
{"formula": "Pt", "space_group": "Fm-3m", "property": "sound speeds, the Debye temperature, and rough estimates of the thermal conductivity", "method": {"name": "Christoffel's equation for sound, starting from the crystal as relaxed in BEEF-vdW", "program": "VASP 6.6.1", "run_in": "BEEF-vdW", "by_quantity": ["Debye temperature, longitudinal speed of sound, transverse speed of sound: BEEF-vdW, from the elastic constants"], "in_general": "The elastic constants, from strained cells in the ground state's own method, give the speeds and the Debye temperature. Cahill's model gives the conductivity of a glass, and Slack's formula a rough one for the crystal, with no scattering calculated and the anharmonicity guessed from Poisson's ratio. In our test on 51 measured crystals, with r²SCAN's elastic constants, Slack's was typically off by a factor of 2.6, either way. The ground state's own program gives the stresses. Our own scripts fit the elastic constants to them, and apply the published formulas."}, "values": {"longitudinal_sound_speed_of_a_polycrystal_in_km/s": 3.72, "shear_sound_speed_of_a_polycrystal_in_km/s": 1.53, "Debye_mean_of_the_sound_speeds_in_km/s": 1.72, "highest_sound_speed_in_any_direction_in_km/s": 3.79, "lowest_sound_speed_in_any_direction_in_km/s": 1.34, "acoustic_impedance_of_a_polycrystal_in_MRayl": 75.4, "Debye_temperature_from_the_elastic_constants_in_K": 204, "least_lattice_thermal_conductivity_at_300_K_by_Cahill's_model_in_W/(m_K)": 0.56, "lattice_thermal_conductivity_at_300_K_by_Slack's_formula_in_W/(m_K)": null}, "structure": {"cell": {"a": 3.998}, "sites": [["Pt", "4a", 0, 0, 0]], "relaxed_in": "BEEF-vdW", "starting_structure": "a measured one from the Crystallography Open Database"}, "notes_on_the_results": {"notes": ["Sound, from the elastic constants by VASP's BEEF-vdW: in a polycrystal 3.72 km/s lengthwise and 1.53 in shear, from a bulk modulus of 217 GPa, a shear modulus of 47.2 GPa and a density of 20.27 g/cm³. Its acoustic impedance is 75.4 MRayl.", "The three waves' speeds in km/s are 3.62, 1.66 and 1.66 along a. Over all directions they range from 1.34 to 3.79.", "Debye temperature: 204 K, from a mean speed of 1.72 km/s, which is over the single crystal's directions and weights the slowest waves most.", "Cahill's model gives 0.56 W/(m K) at 300 K for the conductivity that its lattice would have as a glass, which is roughly the least that it could have.", "In BEEF-vdW it is a metal, whose electrons carry and scatter heat, so Slack's estimate is left out."]}, "run_times": {"this_calculation": ["The learned potential PET-OMat, finite-difference Hessian to precondition DFT's relaxation, 4 runs (1 atom): 1 s each on 4 vCPUs (AMD EPYC), summing to 4 s.", "VASP, BEEF-vdW relaxation in a fixed cell for the elastic constants, 4 runs (1 atom, 29×29×29 k-mesh, spin-polarised, 1 step): 74 s to 5.4 min each on 16 vCPUs, summing to 15 min.", "Together these used 3.9 vCPU-hours."]}}